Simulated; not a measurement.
{"formula": "CoPaON", "space_group": "P4/mmm", "property": "band gap", "method": {"name": "HSE06, without phonons or spin–orbit coupling", "program": "dft", "known_error": "In our tests HSE06 left no gap in two magnets that are measured to have one of about 1 eV or more."}, "notes": ["The calculation keeps the crystal's symmetry, so it could miss a gap that needs orbitals or charges to order, or atoms to pair.", "The remaining notes are on the crystal's structure and ground state.", "Few compounds of Pa have been made, so a missing competing phase is likelier than usual.", "DFT can miss strong correlation in the 5f bands of protactinium, so the real states at the Fermi level may be quite different.", "r²SCAN can give a metal moments that are too large, or that the real one lacks, and can choose the wrong order."], "structure": {"cell": {"a": 3.401, "c": 4.416}, "sites": [["Co", "1a", 0, 0, 0], ["Pa", "1d", 0.5, 0.5, 0.5], ["O", "1c", 0.5, 0.5, 0], ["N", "1b", 0, 0, 0.5]], "relaxed_in": "r²SCAN", "starting_structure": "a calculated one from the Open Quantum Materials Database"}, "values": {"band_gap_eV": 0.0}, "ground_state": {"method": "r²SCAN", "program": "dft", "energy_above_hull_meV_per_atom": 692, "band_gap_eV": 0.0, "band_gap_with_spin_orbit_eV": 0.0, "magnetic_order": "antiferromagnetic"}, "run_times": {"this_property": ["HSE06 single point with band energies, 4 runs (8 atoms, 128 k-points, bands at 5 k-points, spin-polarised): 5.5 to 10 min each on 16 vCPUs (Intel Xeon), summing to 30 min.", "PBEsol+U single point, 3 runs (8 atoms, 32 k-points, spin-polarised): 10 to 16 s each on 4 vCPUs (Intel Xeon), summing to 38 s.", "PBEsol+U search for the lowest filling of the orbitals (8 atoms, 32 k-points, spin-polarised, light settings): 69 s on 4 vCPUs (Intel Xeon).", "Together these used 8.2 vCPU-hours."]}}